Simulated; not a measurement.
{"formula": "CaZr4Ir5", "space_group": "P4/mmm", "property": "Mössbauer parameters", "of": {"nucleus": "193Ir"}, "method": {"name": "r²SCAN", "program": "dft", "known_error": "These runs use's own PAW data, which differ from the ground state's."}, "notes": ["Spin–orbit coupling is left out, which can move the gradients at and beside Ir. In our tests it moved some heavy elements' by next to nothing, and Bi's in Bi₂Se₃ by over half."], "caution": "Some of these results are doubtful; see the notes after them.", "values": {"sites": {"Ir1": {"isomer_shift_mm_per_s": 1.53, "quadrupole_splitting_mm_per_s": -0.15, "Vzz_1e21_V_per_m2": -0.97, "asymmetry": 0, "Vzz_axis": "along c"}, "Ir2": {"isomer_shift_mm_per_s": 1.39, "quadrupole_splitting_mm_per_s": -0.69, "Vzz_1e21_V_per_m2": -4.48, "asymmetry": 0, "Vzz_axis": "along c"}, "Ir3": {"isomer_shift_mm_per_s": 1.41, "quadrupole_splitting_mm_per_s": -0.33, "Vzz_1e21_V_per_m2": -2.13, "asymmetry": 0, "Vzz_axis": "along c"}}, "mean_isomer_shift_mm_per_s": 1.43}, "structure": {"cell": {"a": 3.266, "c": 17.312}, "sites": [["Ca", "1a", 0, 0, 0], ["Zr", "2g", 0, 0, 0.2071], ["Zr", "2g", 0, 0, 0.4037], ["Ir", "1d", 0.5, 0.5, 0.5], ["Ir", "2h", 0.5, 0.5, 0.1237], ["Ir", "2h", 0.5, 0.5, 0.3096]], "relaxed_in": "r²SCAN", "starting_structure": "a calculated one from the Alexandria database"}, "ground_state": {"method": "r²SCAN", "program": "dft", "energy_above_hull_meV_per_atom": 60, "magnetic_order": "none"}, "notes_on_the_results": {"notes": ["The parameters are for atoms at rest. Velocities are for the γ ray of 73 keV. The splitting has the sign of eQVzz, for the ground level's tabulated quadrupole moment Q of +751 mb (Stone, IAEA, INDC(NDS)-0833, 2021). A site's number counts its element's sites in the structure's order.", "At Ir1, a coarser mesh of k-points changes the quadrupole splitting by 0.02 mm/s.", "At Ir2, a coarser mesh of k-points changes the quadrupole splitting by 0.04 mm/s.", "At Ir3, a coarser mesh of k-points changes the quadrupole splitting by 0.07 mm/s.", "By Löwdin's projections in the DFT code, Ir1's d orbitals hold 8.04 electrons, and dxy + dx²−y² − (dxz + dyz)/2 − dz² is 0.00, with z along the axis of Vzz; Ir2's d orbitals hold 8.10 electrons, and dxy + dx²−y² − (dxz + dyz)/2 − dz² is −0.17, with z along the axis of Vzz; Ir3's d orbitals hold 8.06 electrons, and dxy + dx²−y² − (dxz + dyz)/2 − dz² is −0.02, with z along the axis of Vzz. These counts move charge from anions to cations, so they compare only between sites with like neighbours, and to about 0.03 electron. A positive imbalance makes Vzz more positive, but uneven p orbitals, which aren't counted, often outweigh it.", "The isomer shift is against Ir metal, from the density at the nucleus by a straight line that is fitted to the measured shifts of 7 sites. So few sites make the known error itself unsure, and five of them are complex ions, which we calculated in salts of our own choice."]}, "run_times": {"this_property": ["r²SCAN single point with electric field gradients (10 atoms, 2,166 k-points): 3.1 min on 4 vCPUs (Intel Xeon).", "r²SCAN single point with electric field gradients on a coarser k-mesh as a check (10 atoms, 1,024 k-points): 59 s on 4 vCPUs (Intel Xeon).", "r²SCAN single point (10 atoms, 484 k-points): 25 s on 4 vCPUs (AMD EPYC).", "Together these used 18 vCPU-minutes."]}}